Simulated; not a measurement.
{"formula": "CsLu7Se11", "space_group": "Cmce", "property": "relaxed structure and ground state", "method": {"name": "PBE", "program": "VASP 6.6.1", "in_general": "The crystal is relaxed with density functional theory in VASP, a plane-wave PAW code, using PBE, a GGA functional, with spin. DFT starts from a learned potential's guess (PET-MAD or PET-OMat) where that lies near the starting structure, and from the starting structure too where the guess goes far. A few collinear magnetic orders are tried wherever a moment survives, and the relaxation keeps the starting symmetry unless such an order lowers it. All this is at 0 K, for perfectly ordered crystals, without zero-point energy, spin–orbit coupling, a Hubbard U or long-range dispersion forces. VASP gives the energies, forces and stresses, and our own optimiser moves the atoms and the cell, with the stress corrected for the finite cutoff."}, "values": {"volume_Å3_per_atom": 29.16, "density_g_per_cm3": 6.67, "formation_energy_eV_per_atom": -1.793, "band_gap_eV": 1.53, "least_direct_gap_eV": 1.63, "magnetic_order": "none"}, "structure": {"cell": {"a": 16.082, "b": 13.984, "c": 19.708}, "sites": [["Cs", "8f", 0, 0.0852, 0.0983], ["Lu", "8c", 0.25, 0.25, 0], ["Lu", "8d", 0.3757, 0, 0], ["Lu", "8f", 0, 0.0945, 0.675], ["Lu", "16g", 0.127, 0.1741, 0.3284], ["Lu", "16g", 0.2471, 0.0821, 0.8404], ["Se", "8e", 0.25, 0.2598, 0.25], ["Se", "8f", 0, 0.0753, 0.4103], ["Se", "8f", 0, 0.239, 0.2475], ["Se", "16g", 0.1243, 0.1634, 0.5818], ["Se", "16g", 0.1283, 0.1708, 0.9168], ["Se", "16g", 0.129, 0.002, 0.7464], ["Se", "16g", 0.2454, 0.0854, 0.4174]], "relaxed_in": "PBE", "starting_structure": "a measured one from the Crystallography Open Database", "before_relaxation": {"space_group": "Cmce", "cell": {"a": 15.849, "b": 13.858, "c": 19.509}, "sites": [["Cs", "8f", 0, 0.0869, 0.0931], ["Lu", "8c", 0.25, 0.25, 0], ["Lu", "8d", 0.3752, 0, 0], ["Lu", "8f", 0, 0.0953, 0.6754], ["Lu", "16g", 0.1266, 0.1742, 0.3281], ["Lu", "16g", 0.2456, 0.0816, 0.8405], ["Se", "8e", 0.25, 0.2606, 0.25], ["Se", "8f", 0, 0.0756, 0.4104], ["Se", "8f", 0, 0.237, 0.2459], ["Se", "16g", 0.1244, 0.1634, 0.5818], ["Se", "16g", 0.1264, 0.1703, 0.9175], ["Se", "16g", 0.1288, 0.0015, 0.7468], ["Se", "16g", 0.2468, 0.0861, 0.417]]}}, "measured": ["Measured at an unlisted temperature: a = 15.849 Å, b = 13.858 Å and c = 19.509 Å (Lin et al., Inorganic Chemistry, 2012; COD 4328907). The relaxed volume is 3.4% larger. In the measured cell, the relaxed fractional coordinates put every atom within 0.11 Å of its measured place. One Cs atom's nearest Cs in the measured crystal lies at 4.36 Å, and in the relaxed one those two lie 4.55 Å apart. Either the calculation or the measurement may be at fault, since published coordinates are often much less sure than the cell."], "notes_on_the_results": {"notes": ["Relaxed CsLu₇Se₁₁: space group Cmce, 76 atoms in the primitive cell, 29.16 Å³ per atom, 6.67 g/cm³", "Neighbours: Cs has 11 Se at 3.64 to 4.30 Å. Lu1, Lu2, Lu3 and Lu4 have 6 Se at 2.73 to 2.95 Å [LuSe₆ octahedron, angles 83 to 97°]. Lu5 has 6 Se at 2.73 to 2.88 Å and 1 Lu at 3.57 Å [LuSe₆ octahedron, angles 85 to 96°]. Se1 has 4 Lu (2 at 2.78 and 2 at 2.84 Å). Se2 has 5 Lu (2 at 2.87, 1 at 2.91 and 2 at 2.95 Å). Se3 has 3 Lu (1 at 2.73 and 2 at 2.74 Å) and 1 Cs at 3.64 Å. Se4 and Se6 have 4 Lu at 2.80 to 2.88 Å and 1 Cs at 3.89 to 4.06 Å. Se5 has 3 Lu (1 at 2.73 and 2 at 2.78 Å) and 2 Cs at 4.14 and 4.30 Å. Se7 has 4 Lu at 2.79 to 2.87 Å and 1 Cs at 4.11 Å.", "Formation energy: −1.793 eV per atom, from bcc Cs (space group Im-3m), hcp Lu (space group P6_3/mmc) and trigonal Se (space group P3_121).", "Magnetism: no moments survive from a start with parallel spins.", "Band gap (PBE): 1.53 eV, indirect, from Γ to the zone-boundary point k = (1, 0, 0). The least direct gap is 1.63 eV, at the zone-boundary point k = (1, 0, 0). Here k is in the reciprocal axes of the conventional cell."]}, "run_times": {"this_calculation": ["The learned potential PET-MAD, first guess at the structure, which DFT may not use (76 atoms): 16 s on 4 vCPUs (AMD EPYC).", "VASP, PBE single point, 2 runs (76 atoms): 34 min (4 k-points, spin-polarised, light settings) and 46 min (16 k-points) on 32 vCPUs (Intel Xeon).", "The learned potential PET-OMat, finite-difference Hessian to precondition DFT's relaxation (76 atoms): 23 s on 4 vCPUs (AMD EPYC).", "VASP, PBE relaxation (76 atoms, 4 k-points, 6 steps): 90 min on 32 vCPUs (AMD EPYC).", "VASP, PBE single point with band energies (76 atoms, 8 k-points, bands at 20 k-points): 1.7 h on 32 vCPUs (Intel Xeon).", "Together these used 144 vCPU-hours."]}}